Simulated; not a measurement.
{"formula": "CaZrO3", "space_group": "Pbam", "property": "spontaneous polarisation and its reversal", "method": {"name": "the symmetry of the structure as r²SCAN relaxed it, within 0.03 Å", "program": "dft", "known_error": "A shallow polar well can be lost in this method, as that of SbSI, a real ferroelectric, was in our tests."}, "notes": ["The remaining notes are on the crystal's structure and ground state.", "The gap in r²SCAN is typically 20 to 30% too narrow, by our tests."], "structure": {"cell": {"a": 5.755, "b": 11.331, "c": 8.026}, "sites": [["Ca", "4g", 0.2116, 0.1371, 0], ["Ca", "4h", 0.2447, 0.112, 0.5], ["Zr", "8i", 0.2421, 0.3746, 0.2502], ["O", "4e", 0, 0, 0.3108], ["O", "4f", 0, 0.5, 0.32], ["O", "4g", 0.2315, 0.932, 0], ["O", "4h", 0.2461, 0.8166, 0.5], ["O", "8i", 0.0235, 0.7413, 0.1851]], "relaxed_in": "r²SCAN", "starting_structure": "a calculated one from the Materials Project"}, "values": {"spontaneous_polarisation_μC_per_cm2": 0}, "ground_state": {"method": "r²SCAN", "program": "dft", "energy_above_hull_meV_per_atom": 27, "magnetic_order": "none"}, "notes_on_the_results": {"notes": ["The polar starting structure relaxes into one that isn't polar, and so has nothing to reverse.", "The remaining notes are on the crystal's structure and ground state.", "The crystal's relaxation began in space group Pba2 with 40 atoms in the primitive cell, and ended within 0.03 Å of the higher symmetry of space group Pbam.", "The crystal lies 27 meV per atom above another structure of this formula, a measured one (COD 1532747) in space group Pnma."]}}